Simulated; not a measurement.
{"material": "Sc(0001) on ThO₂(111) (fluorite structure)", "family": "metal films on ceramics with which they would react", "design": {"metal": "Sc(0001)", "substrate": "ThO2(111)"}, "interface": "Sc(0001) on ThO₂(111) (fluorite structure)", "metal_structure": "hcp", "model": "A clean film on a clean face, at 0 K. It is strained to a common cell with at least six of its atoms to a layer, and never to a smaller one or a multiple of that, even where the two lattices match, so it usually meets the face at many different sites. The work of adhesion is the work to part them, or twice the metal's surface energy if that is less. The contact angle follows from it by the Young–Dupré equation.", "method": "r²SCAN+rVV10 with PAW at 450 eV, in the DFT code. The learned potential PET-MAD searched for the face's reconstruction and the film's placing, and DFT relaxed the lowest that it found, with the ceramic's lower half held and the film's outer layers rigid. There is no dipole correction. Each material's crystal and surface energy, and an insulator's band edges, were calculated once beforehand, and aren't among this design's timed runs.", "check_against_measurements": {"summary": "This method failed its check. On 45 pairs that would react, changes in the work of adhesion were 1.3 J/m² from those of liquid drops, mostly read at second hand, where 0.45 was allowed and predicting none gives 0.94. Under half of the large changes had the right sign. The drops' works were divided by 0.78, for temperature. A real drop lies on the products of its reaction, while this film lies on the unreacted crystal. The angle was not scored, and the height and any barrier are unchecked.", "properties": {}}, "caution": "Some of these results are doubtful; see the notes after them.", "work_of_adhesion_J_per_m2": 1.49, "work_to_part_J_per_m2": 1.49, "work_to_part_before_sides_relax_J_per_m2": 2.87, "work_to_part_by_PET_MAD_J_per_m2": 1.31, "given_back_as_sides_relax_J_per_m2": {"film": 0.34, "ceramic": 1.04}, "contact_angle_degrees": 90, "metal_surface_energy_J_per_m2": 1.5, "ceramic_surface_energy_mean_of_both_faces_J_per_m2": 1.17, "first_layer_above_highest_ceramic_atom_angstrom": 1.48, "first_layer_to_nearest_ceramic_atom": {"Sc–O": {"least_angstrom": 2.11, "mean_angstrom": 2.35, "film_atoms": 13, "film_atoms_near_the_least": 12, "near_means_within_angstrom": 0.35}, "Sc–Th": {"least_angstrom": 3.34, "mean_angstrom": 3.43, "film_atoms": 13, "film_atoms_near_the_least": 13, "near_means_within_angstrom": 0.35}}, "in_the_top_angstrom_of_a_cell_of_the_bare_face": "1 O and 1 Th", "area_angstrom2": 121.6, "film_principal_strains": [-0.0096, -0.0096], "angle_as_laid_between_film_shortest_in_plane_bond_and_face_shortest_repeat_degrees": 13.9, "k_mesh": [3, 3, 1], "electron_barrier_with_HSE06_edges_eV": 1.29, "ceramic_HSE06_gap_on_its_mesh_eV": 6.26, "barrier_range_over_the_middle_atoms_eV": 0.34, "barrier_definition": "The bulk's HSE06 conduction edge, lined up on the electrostatic potential at the slab's middle atoms, less the slab's r²SCAN+rVV10 Fermi level. The range is the span of those atoms' line-ups. That span is between single sites of a thin, relaxed slab, and isn't the mean's error. In 173 test designs the innermost atoms alone moved the mean by at most about 0.25 eV.", "bulk_HSE06_and_r2SCAN_edges_seconds_on_16_CPUs": 8, "structure_relaxed_by_PET_MAD": {"cell_angstrom": [[5.926, 10.264, 0.0], [-11.852, 0.0, 0.0], [0.0, 0.0, 29.068]], "elements": ["O", "O", "O", "O", "O", "O", "O", "O", "O", "Th", "Th", "Th", "Th", "Th", "Th", "Th", "Th", "Th", "O", "O", "O", "O", "O", "O", "O", "O", "O", "O", "O", "O", "O", "O", "O", "O", "O", "O", "Th", "Th", "Th", "Th", "Th", "Th", "Th", "Th", "Th", "O", "O", "O", "O", "O", "O", "O", "O", "O", "O", "O", "O", "O", "O", "O", "O", "O", "O", "Th", "Th", "Th", "Th", "Th", "Th", "Th", "Th", "Th", "O", "O", "O", "O", "O", "O", "O", "O", "O", "Sc", "Sc", "Sc", "Sc", "Sc", "Sc", "Sc", "Sc", "Sc", "Sc", "Sc", "Sc", "Sc", "Sc", "Sc", "Sc", "Sc", "Sc", "Sc", "Sc", "Sc", "Sc", "Sc", "Sc", "Sc", "Sc", "Sc", "Sc", "Sc", "Sc", "Sc", "Sc", "Sc", "Sc", "Sc", "Sc", "Sc", "Sc", "Sc", "Sc", "Sc", "Sc", "Sc", "Sc", "Sc", "Sc", "Sc", "Sc", "Sc", "Sc", "Sc", "Sc"], "positions_angstrom": [[-3.952, 2.282, 5.5], [-1.977, 5.703, 5.5], [-0.001, 9.124, 5.5], [-0.001, 2.282, 5.5], [1.974, 5.703, 5.5], [3.949, 9.124, 5.5], [-7.902, 2.282, 5.5], [-5.927, 5.703, 5.5], [-3.952, 9.124, 5.5], [-5.928, 1.142, 6.263], [-3.953, 4.563, 6.263], [-1.977, 7.984, 6.263], [-1.977, 1.142, 6.263], [-0.002, 4.563, 6.263], [1.973, 7.984, 6.263], [-9.878, 1.142, 6.263], [-7.903, 4.563, 6.263], [-5.928, 7.984, 6.263], [-7.902, -0.0, 7.082], [-5.927, 3.421, 7.082], [-3.952, 6.842, 7.082], [-3.952, -0.0, 7.082], [-1.977, 3.421, 7.082], [-0.001, 6.842, 7.082], [-0.001, -0.0, 7.082], [1.974, 3.421, 7.082], [3.949, 6.842, 7.082], [-5.926, 1.14, 8.637], [-3.951, 4.561, 8.637], [-1.975, 7.982, 8.637], [-1.975, 1.14, 8.637], [-0.0, 4.561, 8.637], [1.975, 7.982, 8.637], [-9.876, 1.14, 8.637], [-7.901, 4.561, 8.637], [-5.926, 7.982, 8.637], [-7.901, 0.0, 9.46], [-5.926, 3.421, 9.46], [-3.95, 6.842, 9.46], [-3.95, 0.0, 9.46], [-1.975, 3.421, 9.46], [-0.0, 6.842, 9.46], [0.0, 0.0, 9.46], [1.975, 3.421, 9.46], [3.95, 6.842, 9.46], [-3.952, 2.281, 10.444], [-1.973, 5.696, 10.31], [-0.004, 9.115, 10.335], [0.007, 2.284, 10.341], [1.972, 5.702, 10.299], [3.941, 9.124, 10.311], [-7.899, 2.286, 10.312], [-5.936, 5.708, 10.337], [-3.952, 9.124, 10.304], [-7.904, 0.019, 11.893], [-6.027, 3.482, 12.053], [-3.935, 6.834, 11.892], [-3.962, -0.115, 12.053], [-1.878, 3.473, 12.053], [0.022, 6.792, 11.992], [-11.871, -0.012, 11.894], [-9.845, 3.467, 11.99], [-7.964, 6.845, 11.993], [-3.954, 2.279, 12.901], [-2.02, 5.744, 12.672], [-0.062, 9.139, 12.721], [0.008, 2.227, 12.729], [1.97, 5.698, 12.695], [4.001, 9.136, 12.674], [-7.922, 2.227, 12.675], [-5.891, 5.742, 12.727], [-3.957, 9.123, 12.677], [-6.05, 1.109, 13.55], [-3.916, 4.681, 13.547], [-2.004, 8.036, 13.528], [-1.898, 1.042, 13.546], [0.455, 4.495, 14.304], [1.706, 7.604, 14.313], [-9.912, 1.096, 13.53], [-8.088, 4.977, 14.303], [-5.871, 7.972, 13.528], [-13.995, 8.307, 15.609], [-10.452, 9.209, 15.82], [-12.569, 11.427, 15.596], [-5.558, 7.951, 15.61], [-7.57, 10.767, 15.594], [-9.881, 12.534, 16.378], [-0.623, 14.692, 15.822], [-4.165, 11.081, 15.609], [-6.709, 13.705, 15.823], [-9.496, 15.42, 15.597], [-3.638, 14.211, 15.626], [-11.544, 6.291, 15.617], [-8.526, 6.831, 15.623], [-12.1, 8.074, 18.294], [-8.853, 8.864, 18.293], [-11.224, 11.133, 18.487], [-15.41, 7.286, 18.293], [-5.738, 9.697, 18.294], [-7.986, 12.084, 18.485], [-10.427, 14.411, 18.481], [-2.558, 10.378, 18.293], [-4.898, 12.848, 18.296], [-7.202, 15.268, 18.295], [-1.726, 13.5, 18.301], [-3.952, 15.964, 18.216], [-6.707, 6.438, 18.295], [-13.983, 8.591, 20.976], [-10.792, 9.381, 20.976], [-13.072, 11.749, 20.976], [-5.322, 7.802, 20.976], [-7.602, 10.17, 20.976], [-9.881, 12.539, 20.976], [-0.308, 14.907, 20.976], [-4.411, 10.96, 20.976], [-6.69, 13.328, 20.976], [-8.969, 15.697, 20.976], [-3.499, 14.118, 20.976], [-11.704, 6.223, 20.976], [-8.513, 7.012, 20.976], [-12.16, 8.065, 23.568], [-8.969, 8.854, 23.568], [-11.248, 11.223, 23.568], [-15.351, 7.275, 23.568], [-5.778, 9.644, 23.568], [-8.057, 12.013, 23.568], [-10.337, 14.381, 23.568], [-2.588, 10.434, 23.568], [-4.867, 12.802, 23.568], [-7.146, 15.171, 23.568], [-1.676, 13.592, 23.568], [-3.955, 15.96, 23.568], [-6.69, 6.486, 23.568]]}, "structure_relaxed_by_DFT": {"cell_angstrom": [[5.926, 10.264, 0.0], [-11.852, 0.0, 0.0], [0.0, 0.0, 29.068]], "elements": ["O", "O", "O", "O", "O", "O", "O", "O", "O", "Th", "Th", "Th", "Th", "Th", "Th", "Th", "Th", "Th", "O", "O", "O", "O", "O", "O", "O", "O", "O", "O", "O", "O", "O", "O", "O", "O", "O", "O", "Th", "Th", "Th", "Th", "Th", "Th", "Th", "Th", "Th", "O", "O", "O", "O", "O", "O", "O", "O", "O", "O", "O", "O", "O", "O", "O", "O", "O", "O", "Th", "Th", "Th", "Th", "Th", "Th", "Th", "Th", "Th", "O", "O", "O", "O", "O", "O", "O", "O", "O", "Sc", "Sc", "Sc", "Sc", "Sc", "Sc", "Sc", "Sc", "Sc", "Sc", "Sc", "Sc", "Sc", "Sc", "Sc", "Sc", "Sc", "Sc", "Sc", "Sc", "Sc", "Sc", "Sc", "Sc", "Sc", "Sc", "Sc", "Sc", "Sc", "Sc", "Sc", "Sc", "Sc", "Sc", "Sc", "Sc", "Sc", "Sc", "Sc", "Sc", "Sc", "Sc", "Sc", "Sc", "Sc", "Sc", "Sc", "Sc", "Sc", "Sc", "Sc", "Sc"], "positions_angstrom": [[-3.952, 2.282, 5.5], [-1.977, 5.703, 5.5], [-0.001, 9.124, 5.5], [-0.001, 2.282, 5.5], [1.974, 5.703, 5.5], [3.949, 9.124, 5.5], [-7.902, 2.282, 5.5], [-5.927, 5.703, 5.5], [-3.952, 9.124, 5.5], [-5.928, 1.142, 6.263], [-3.953, 4.563, 6.263], [-1.977, 7.984, 6.263], [-1.977, 1.142, 6.263], [-0.002, 4.563, 6.263], [1.973, 7.984, 6.263], [-9.878, 1.142, 6.263], [-7.903, 4.563, 6.263], [-5.928, 7.984, 6.263], [-7.902, -0.0, 7.082], [-5.927, 3.421, 7.082], [-3.952, 6.842, 7.082], [-3.952, -0.0, 7.082], [-1.977, 3.421, 7.082], [-0.001, 6.842, 7.082], [-0.001, -0.0, 7.082], [1.974, 3.421, 7.082], [3.949, 6.842, 7.082], [-5.926, 1.14, 8.637], [-3.951, 4.561, 8.637], [-1.975, 7.982, 8.637], [-1.975, 1.14, 8.637], [-0.0, 4.561, 8.637], [1.975, 7.982, 8.637], [-9.876, 1.14, 8.637], [-7.901, 4.561, 8.637], [-5.926, 7.982, 8.637], [-7.901, 0.0, 9.46], [-5.926, 3.421, 9.46], [-3.95, 6.842, 9.46], [-3.95, 0.0, 9.46], [-1.975, 3.421, 9.46], [0.0, 6.842, 9.46], [0.0, 0.0, 9.46], [1.975, 3.421, 9.46], [3.95, 6.842, 9.46], [-3.95, 2.281, 10.367], [-1.979, 5.709, 10.273], [-0.006, 9.114, 10.28], [0.011, 2.28, 10.28], [1.976, 5.702, 10.228], [3.959, 9.123, 10.273], [-7.904, 2.274, 10.273], [-5.931, 5.712, 10.28], [-3.95, 9.123, 10.259], [-7.928, -0.009, 11.849], [-6.046, 3.486, 11.935], [-3.945, 6.87, 11.848], [-3.945, -0.137, 11.934], [-1.859, 3.494, 11.935], [0.037, 6.79, 11.898], [-11.829, -0.018, 11.849], [-9.85, 3.478, 11.897], [-7.964, 6.837, 11.899], [-3.951, 2.28, 12.912], [-2.031, 5.736, 12.665], [-0.037, 9.142, 12.702], [0.003, 2.24, 12.702], [1.975, 5.702, 12.608], [4.008, 9.156, 12.665], [-7.902, 2.216, 12.665], [-5.89, 5.726, 12.701], [-3.95, 9.123, 12.675], [-6.015, 1.101, 13.384], [-3.939, 4.659, 13.384], [-1.896, 7.961, 13.468], [-1.897, 1.083, 13.385], [0.477, 4.624, 14.174], [1.792, 7.534, 14.177], [-9.895, 1.222, 13.47], [-8.197, 4.938, 14.175], [-5.982, 7.926, 13.467], [-14.052, 8.297, 15.532], [-10.29, 9.252, 15.848], [-12.506, 11.291, 15.499], [-5.54, 8.021, 15.532], [-7.478, 10.891, 15.5], [-9.877, 12.542, 16.32], [-0.668, 14.544, 15.847], [-4.111, 11.05, 15.533], [-6.822, 13.829, 15.848], [-9.645, 15.447, 15.5], [-3.746, 14.204, 15.508], [-11.503, 6.401, 15.51], [-8.456, 6.757, 15.51], [-12.09, 8.11, 18.258], [-8.797, 8.833, 18.323], [-11.215, 11.142, 18.476], [-15.436, 7.298, 18.25], [-5.714, 9.714, 18.25], [-7.996, 12.083, 18.476], [-10.421, 14.4, 18.477], [-2.556, 10.351, 18.249], [-4.934, 12.842, 18.257], [-7.205, 15.331, 18.323], [-1.777, 13.462, 18.323], [-3.951, 15.963, 18.081], [-6.682, 6.41, 18.256], [-13.98, 8.594, 20.953], [-10.789, 9.384, 20.953], [-13.068, 11.752, 20.953], [-5.319, 7.804, 20.953], [-7.598, 10.173, 20.953], [-9.877, 12.542, 20.953], [-0.305, 14.91, 20.953], [-4.408, 10.962, 20.953], [-6.687, 13.331, 20.953], [-8.966, 15.7, 20.953], [-3.496, 14.121, 20.953], [-11.701, 6.225, 20.953], [-8.51, 7.015, 20.953], [-12.157, 8.068, 23.546], [-8.966, 8.857, 23.546], [-11.245, 11.226, 23.546], [-15.347, 7.278, 23.546], [-5.775, 9.647, 23.546], [-8.054, 12.015, 23.546], [-10.333, 14.384, 23.546], [-2.584, 10.436, 23.546], [-4.863, 12.805, 23.546], [-7.142, 15.173, 23.546], [-1.672, 13.594, 23.546], [-3.952, 15.963, 23.546], [-6.687, 6.489, 23.546]]}, "notes_on_the_results": {"warnings": ["The ceramic's top, from which the height is taken, is at its highest O, and 0.76 Å above the bare face's. Of the atoms in its outer 1 Å, 3 of 9 O have risen by 0.76 Å and 1 of 9 Th has risen by 0.25 Å. The rest have kept their heights within 0.1 Å.", "By PET-MAD's energies of known phases, these two would react, by 0.10 eV an atom. This is their contact before any new phase has grown."]}, "run_times": ["search of a film's placings with PET-MAD (133 atoms): 123 s on 16 vCPUs (Intel Xeon).", "r²SCAN+rVV10 relaxation of a slab, 5 runs (52 to 133 atoms): 37 to 3,401 s each on 16 vCPUs (AMD EPYC, Intel Xeon).", "r²SCAN+rVV10 levels of a slab (133 atoms): 324 s on 16 vCPUs (AMD EPYC)."]}